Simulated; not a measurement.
{"material": "GaN with Lu on 33.3% of the cation sites, as a (0001) film at -3% biaxial strain", "series": ["GaN with 16 X on cation sites, in a cell of 48 formula units, as a film at -3% strain: the element X changes", "GaN with n Lu on cation sites, in a cell of 48 formula units, as a film at -3% strain: the number n changes", "GaN with 16 Lu on cation sites, in a cell of 48 formula units, as a film: the strain changes"], "method": "Plane-wave PAW DFT in our DFT code, with static nuclei, in a neutral periodic cell of 48 formula units, Ga32Lu16N48. Structures were searched with the learned potential PET-MAD, which also proposed the steps, and relaxed on r²SCAN+rVV10's forces at the k-point (¼, ¼, ¼). Values in r²SCAN, PBEsol and LDA are each relaxed again in that functional, on its own lattice, and HSE06's are single points on the r²SCAN+rVV10 structures. Energies, gaps and charges are taken on four k-points that include Γ, after a search for lower electronic states, which also tries spin in the main method, and in the others if the gap is narrow. A gap is between the last filled and the first empty level there, a defect's included. The smooth cutoff is centred at 570 eV, or 510 eV in HSE06. The film is a bulk cell with no surfaces, whose plane is held at this strain from the same composition's stress-free wurtzite phase (positive is tensile). Its height is free. The cations are in one fixed quasi-random arrangement. Coordinations are Hoppe's effective ones, with their weighted bond lengths. The layered structure is the wurtzite's own cell, relaxed with each column's mean buckling held at zero, so it needn't be a minimum. Two cells' levels are lined up by the mean electrostatic potential at their N atoms. There is no vibrational, surface or interface energy.", "known_errors": ["The checks against measurements give mean differences, for r²SCAN+rVV10 unless another method is named. Our marks were set beforehand. A value's is in brackets, and changes between compositions or stresses have to be within 50% of their size, with 80% going the right way.", "The lattice constant a, against AlScN and GaScN films: 0.8% off on 13 values (mark 1%); the changes are 31% off; 9 of 9 go the right way. This met our marks.", "The ratio c/a, against AlScN, AlBN, GaScN and ZnMgO films: 0.9% off on 20 values (mark 1.5%); the changes are 33% off; 12 of 12 go the right way. This met our marks.", "The HSE06 gap, against AlScN, AlBN, AlYN and ZnMgO films: 12% off on 13 values (mark 10%); the changes are 39% off; 7 of 8 go the right way. This missed our marks.", "The dopant's share past which rock salt is lower than wurtzite, against where it first appears in films: 33% off on 4 values (mark 25%). This missed our marks. It's 49% against 35 to 40% in AlScN, 37% against 58% in ZnMgO, and 19% against 30% in AlCrN.", "Other dopants weren't checked, nor the effects of vacancies or strain.", "VASP's r²SCAN+rVV10 differs by 1% on 7 energies (of 339 meV per formula unit on average).", "In undoped crystals, on 33 energies (of 350 meV per formula unit on average), the differences from the RPA are 3% for r²SCAN+rVV10, 5% for r²SCAN, 9% for PBEsol, 6% for LDA and 4% for HSE06.", "A doped cell's stress-free phases are searched twice, the second time harder. So a lower form may remain.", "Another quasi-random arrangement of the dopants changed 36 energies between phases by 5% on average, and 27 meV per formula unit at most."], "energy_over_the_wurtzite_phase_meV_per_formula_unit": {"layered hexagonal (held flat)": {"r²SCAN+rVV10": 467.4, "r²SCAN": 449.1, "PBEsol": 440.7, "LDA": 465.4, "HSE06": 447.3, "methods_agree_on_the_sign": "yes"}}, "lowest_of_these": {"r²SCAN+rVV10": "wurtzite", "r²SCAN": "wurtzite", "PBEsol": "wurtzite", "LDA": "wurtzite", "HSE06": "wurtzite"}, "changes": {"from": "GaN with Lu on 33.3% of the cation sites, as a (0001) film at 0% biaxial strain", "the layered hexagonal (held flat) phase's energy over the wurtzite phase's, in meV per formula unit": {"r²SCAN+rVV10": 124.9, "r²SCAN": 106.8, "PBEsol": 117.0, "LDA": 127.2, "HSE06": 88.5, "methods_agree_on_the_sign": "yes"}, "the wurtzite phase's gap, in eV": {"r²SCAN+rVV10": 0.16, "r²SCAN": 0.17, "PBEsol": 0.15, "LDA": 0.13, "HSE06": 0.18, "methods_agree_on_the_sign": "yes"}, "the wurtzite phase's last filled and first empty levels, in eV": {"HSE06": [-0.07, 0.12]}}, "phases": {"wurtzite": {"search": "PET-MAD relaxed 17 starts, of which 17 kept this phase, and r²SCAN+rVV10 refined 1.", "r²SCAN+rVV10": {"a_A": 3.257, "c_A": 5.424, "c_over_a": 1.665, "mean_u": 0.3744, "least_and_most_buckling_of_a_column_A": [0.49, 0.8], "volume_per_cation_site_A3": 24.92, "by_element": {"Ga": {"coordination": 4.0, "bond_A": 1.947, "bader_charge_e": 1.64}, "Lu": {"coordination": 4.0, "bond_A": 2.145, "bader_charge_e": 1.92}, "N": {"coordination": 3.7, "bond_A": 1.99, "bader_charge_e": -1.73}}, "mean_stress_in_the_plane_GPa": -8.6}, "r²SCAN": {"a_A": 3.264, "c_A": 5.438}, "PBEsol": {"a_A": 3.258, "c_A": 5.43}, "LDA": {"a_A": 3.227, "c_A": 5.381}, "gap_eV": {"r²SCAN+rVV10": 2.58, "r²SCAN": 2.59, "PBEsol": 2.14, "LDA": 2.33, "HSE06": 3.4}}, "layered hexagonal (held flat)": {"r²SCAN+rVV10": {"a_A": 3.257, "c_A": 5.833, "c_over_a": 1.791, "mean_u": 0.5, "least_and_most_buckling_of_a_column_A": [0.0, 0.0], "volume_per_cation_site_A3": 26.79, "by_element": {"Ga": {"coordination": 3.2, "bond_A": 1.877, "bader_charge_e": 1.58}, "Lu": {"coordination": 4.1, "bond_A": 2.167, "bader_charge_e": 1.96}, "N": {"coordination": 3.0, "bond_A": 1.931, "bader_charge_e": -1.71}}, "mean_stress_in_the_plane_GPa": -9.1}, "r²SCAN": {"a_A": 3.264, "c_A": 5.889}, "PBEsol": {"a_A": 3.258, "c_A": 5.841}, "LDA": {"a_A": 3.227, "c_A": 5.775}, "gap_eV": {"r²SCAN+rVV10": 1.5, "r²SCAN": 1.53, "PBEsol": 1.13, "LDA": 1.24, "HSE06": 2.28}, "last_filled_and_first_empty_levels'_shifts_from_the_wurtzite_phase_eV": {"HSE06": [0.6, -0.53]}}}, "r²SCAN+rVV10_structure_of_the_wurtzite_phase": {"cell_A": [[9.771, 0.0, 0.0], [0.0, 11.283, 0.0], [0.0, 0.0, 10.848]], "fractional_positions": {"Ga": "0.9977 0.0105 0.9946; 0.1669 0.2436 0.9977; 0.9973 0.1598 0.2453; 0.9939 0.0087 0.5008; 0.1540 0.2545 0.5013; 0.9946 0.1693 0.7483; 0.1641 0.4137 0.7497; 0.9931 0.6700 0.2616; 0.1567 0.9250 0.2578; 0.9924 0.4969 0.5115; 0.9936 0.6673 0.7446; 0.1588 0.9199 0.7483; 0.3329 0.1699 0.2594; 0.5074 0.4097 0.2539; 0.5125 0.2504 0.4934; 0.3333 0.4945 0.0073; 0.4997 0.7483 0.9942; 0.5126 0.9215 0.2575; 0.5123 0.7506 0.5047; 0.5055 0.9132 0.7410; 0.8305 0.2462 0.9910; 0.6732 0.1610 0.2591; 0.6767 0.9974 0.5003; 0.8341 0.2485 0.5041; 0.6735 0.1627 0.7400; 0.8329 0.4137 0.7456; 0.6578 0.5006 0.9947; 0.8395 0.9202 0.2570; 0.6790 0.5018 0.5055; 0.8319 0.7522 0.5059; 0.6726 0.6697 0.7424; 0.8393 0.9211 0.7427", "Lu": "0.1597 0.4071 0.2487; 0.9938 0.4900 0.9874; 0.1454 0.7571 0.0092; 0.1607 0.7533 0.4968; 0.3328 0.9945 0.0148; 0.5054 0.2545 0.0118; 0.3404 0.0043 0.4819; 0.3293 0.1612 0.7436; 0.5104 0.4141 0.7481; 0.3403 0.6713 0.2363; 0.3394 0.4949 0.4951; 0.3349 0.6712 0.7644; 0.6695 0.9999 0.9975; 0.8272 0.4107 0.2540; 0.8219 0.7519 0.9935; 0.6684 0.6714 0.2558", "N": "0.9979 0.0006 0.1813; 0.1652 0.2281 0.1788; 0.9947 0.1694 0.4314; 0.1477 0.4161 0.4454; 0.9996 0.0075 0.6826; 0.1485 0.2549 0.6812; 0.9989 0.1731 0.9320; 0.1814 0.4049 0.9344; 0.9940 0.5146 0.1842; 0.1516 0.7605 0.2114; 0.9810 0.6559 0.4416; 0.1477 0.9312 0.4331; 0.9990 0.4994 0.6959; 0.1532 0.7558 0.6980; 0.9891 0.6624 0.9204; 0.1542 0.9302 0.9283; 0.3371 0.0006 0.2235; 0.5058 0.2422 0.2116; 0.3303 0.1937 0.4400; 0.5280 0.4122 0.4342; 0.3321 0.9803 0.6825; 0.5136 0.2382 0.6720; 0.3309 0.1671 0.9422; 0.4938 0.4271 0.9428; 0.3447 0.4840 0.1903; 0.5111 0.7735 0.1701; 0.3512 0.6759 0.4363; 0.5260 0.9078 0.4348; 0.3239 0.4959 0.6916; 0.5145 0.7524 0.6819; 0.3290 0.6629 0.9707; 0.4986 0.9040 0.9201; 0.6743 0.0017 0.2006; 0.8332 0.2348 0.1751; 0.6746 0.1619 0.4399; 0.8351 0.4120 0.4545; 0.6715 0.9983 0.6832; 0.8340 0.2493 0.6848; 0.6726 0.1706 0.9189; 0.8088 0.4064 0.9269; 0.6551 0.4973 0.1746; 0.8454 0.7611 0.1930; 0.6730 0.6653 0.4539; 0.8391 0.9165 0.4407; 0.6851 0.5094 0.6826; 0.8353 0.7560 0.6879; 0.6479 0.6579 0.9231; 0.8475 0.9260 0.9213"}}, "run_times": ["one phase's search with PET-MAD, and its r²SCAN+rVV10 relaxations in our DFT code (96 atoms): 214 s on 4 vCPUs (AMD EPYC).", "one phase's search with PET-MAD, and its r²SCAN+rVV10 relaxations in our DFT code (96 atoms): 116 s on 8 vCPUs (AMD EPYC).", "one phase's r²SCAN+rVV10 relaxations in our DFT code as a clamped film, with starts and steps from PET-MAD (96 atoms): 237 s on 8 vCPUs (Intel Xeon).", "one route's r²SCAN+rVV10 relaxations and elastic bands in our DFT code, with starts and steps from PET-MAD (96 atoms): 1,933 s on 8 vCPUs (AMD EPYC 9755).", "r²SCAN+rVV10 single points in our DFT code, with a search for lower electronic states and Bader charges (96 atoms): 568 s on 8 vCPUs (AMD EPYC 9755).", "the phases, bands and saddle relaxed again in r²SCAN, in our DFT code, with steps from PET-MAD (96 atoms): 1,091 s on 8 vCPUs (AMD EPYC 9755).", "r²SCAN single points in our DFT code, with a search for lower electronic states (96 atoms): 171 s on 8 vCPUs (AMD EPYC 9755).", "the phases, bands and saddle relaxed again in PBEsol, in our DFT code, with steps from PET-MAD (96 atoms): 583 s on 8 vCPUs (AMD EPYC 9755).", "PBEsol single points in our DFT code, with a search for lower electronic states (96 atoms): 94 s on 8 vCPUs (AMD EPYC 9755).", "the phases, bands and saddle relaxed again in LDA, in our DFT code, with steps from PET-MAD (96 atoms): 909 s on 8 vCPUs (AMD EPYC 9755).", "LDA single points in our DFT code, with a search for lower electronic states (96 atoms): 91 s on 8 vCPUs (AMD EPYC 9755).", "HSE06 single points in our DFT code, with a search for lower electronic states (96 atoms): 39 s on one H100."]}